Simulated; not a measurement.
{"formula": "NaSbF4", "space_group": "P2_1/c", "property": "relaxed structure and formation energy", "method": {"name": "r²SCAN+rVV10", "program": "dft", "known_error": "On layered crystals in our tests, it missed measured formation enthalpies by 0.08 eV per atom and volumes by 1.9% on average; but in 131 F-rich crystals, r²SCAN+rVV10, mostly without a U, made every volume smaller than the measured one, by 6% on average. Its competing phases and elements may have used one too. Put on one zero, their energies agreed within 0.13 meV per atom in nine of ten, but about one magnetic run in fifty ended in another state."}, "notes": ["A learned potential took the relaxation's first steps, and DFT finished it. No distortion of lower symmetry was looked for, except any that an order of spins or orbitals brings, so the crystal may be unstable against one.", "The values with spin–orbit coupling rest on a further run, with no atom moved. All the others leave it out.", "The hull is built from a list of measured and predicted phases of these elements, in the same method. Most of those were relaxed by a learned potential and then loosely by DFT, which in a few left the potential's cell as it was.", "A label such as F1 counts that element's sites, in the structure's order.", "The formation energy is relative to bcc Na, rhombohedral Sb and F₂ molecules.", "The gap of a halide in r²SCAN+rVV10 is typically 25 to 35% too narrow, by our tests."], "caution": "Some of these results are doubtful; see the notes after them.", "values": {"formation_energy_eV_per_atom": -2.718, "energy_above_hull_meV_per_atom": 0, "cohesive_energy_eV_per_atom": 3.96, "band_gap_eV": 4.71, "gap_is_direct": false, "least_direct_gap_eV": 4.87, "density_g_per_cm3": 4.17, "volume_Å3_per_atom": 14.66, "magnetic_order": "none", "formation_energy_with_spin_orbit_eV_per_atom": -2.71, "band_gap_with_spin_orbit_eV": 4.68, "least_direct_gap_with_spin_orbit_eV": 4.82, "dimensions_of_bonding": 2, "is_polar": false, "nearest_neighbours_Å": {"Sb–F": 1.97, "Na–F": 2.24}, "neighbours": {"Na": "7 F at 2.24 to 2.62 Å [1 more F at 3.13 Å]", "Sb": "6 F (4 at 1.97 to 2.10 and 2 at 2.61 to 2.71 Å)", "F1": "1 Sb at 1.97 Å and 2 Na at 2.24 and 2.28 Å", "F2": "1 Sb at 2.06 Å and 3 Na (1 at 2.26, 1 at 2.61 and 1 at 2.62 Å)", "F3": "2 Sb at 1.97 and 2.71 Å and 1 Na at 2.30 Å", "F4": "2 Sb at 2.10 and 2.61 Å and 1 Na at 2.36 Å"}, "shortest_distances_of_other_pairs_Å": {"Na–Sb": 3.49, "Na–Na": 3.77}, "lowest_mixture_of_other_formulas": [{"formula": "Na3Sb5F18", "space_group": "P2_1/c", "share_of_atoms": 0.619, "formation_energy_eV_per_atom": -2.667, "structure_is_from": "the Materials Project"}, {"formula": "Na2SbF5", "space_group": "P2_12_12_1", "share_of_atoms": 0.381, "formation_energy_eV_per_atom": -2.8, "structure_is_from": "the Materials Project"}], "energy_above_that_mixture_meV_per_atom": 0}, "measured": ["Measured at an unlisted temperature: a = 8.068 Å, b = 5.530 Å, c = 8.570 Å and β = 94.15° (Habibi et al., Journal of Fluorine Chemistry 12, 237, 1978; COD 1530041). The relaxed volume is 7.7% smaller. In the measured cell, the relaxed fractional coordinates put every atom within 0.30 Å of its measured place.", "The measured isomer shift of its Sb atoms is −4.96 ± 0.09 mm/s, against InSb at liquid-nitrogen temperature, by Mössbauer spectroscopy (Della Valle, thesis, 1971).", "Measured: density 3.85 g/cm³ (calculated from measured unit cell, X-ray cell).", "Measured: density 3.83 g/cm³.", "Measured: volume 15.89 Å³/atom (diffraction).", "Measured: volume 15.83 Å³/atom (diffraction)."], "structure": {"cell": {"a": 7.87, "b": 5.316, "c": 8.486, "beta": 97.54}, "sites": [["Na", "4e", 0.1221, 0.2203, 0.1478], ["Sb", "4e", 0.336, 0.7366, 0.3709], ["F", "4e", 0.1221, 0.5653, 0.8488], ["F", "4e", 0.1631, 0.0353, 0.9166], ["F", "4e", 0.2623, 0.5997, 0.157], ["F", "4e", 0.394, 0.0449, 0.2332]], "relaxed_in": "r²SCAN+rVV10", "before_relaxation": {"source": "a measured one from the Crystallography Open Database", "space_group": "P2_1/c", "cell": {"a": 8.068, "b": 5.53, "c": 8.57, "beta": 94.15}, "sites": [["Na", "4e", 0.131, 0.2038, 0.158], ["Sb", "4e", 0.3302, 0.7121, 0.3585], ["F", "4e", 0.118, 0.612, 0.833], ["F", "4e", 0.174, 0.064, 0.914], ["F", "4e", 0.276, 0.57, 0.154], ["F", "4e", 0.391, 0.004, 0.221]]}}, "notes_on_the_results": {"notes": ["Its volume ends 8% smaller than in the measured structure from which it began. The calculation leaves out thermal and zero-point expansion.", "Through its 7 F, Na shares edges with 3 Na and 3 Sb, and corners with 2 Na and 3 Sb. Through its 6 F, Sb shares edges with 3 Na, and corners with 3 Na and 4 Sb (Sb–F–Sb 129 to 138°).", "The strongest bonds, judged by their lengths, form layers, and the shortest contact between those is Sb–F at 2.61 Å.", "Learned potentials relaxed some other structures of this formula and put them higher, and DFT didn't calculate them, so one may still be lower.", "No moments survive from a start with parallel spins.", "The band gap is indirect, from Γ to a point near k = (0.5, 0.28, 0). The least direct gap lies at Γ. Here k is in the reciprocal axes of the conventional cell."]}, "run_times": {"relaxation_and_ground_state": ["r²SCAN+rVV10 single point (24 atoms, 24 k-points, spin-polarised): 8 s on 16 vCPUs (AMD EPYC).", "r²SCAN+rVV10 single point (24 atoms, 18 k-points): 11 s on 4 vCPUs (AMD EPYC).", "r²SCAN+rVV10 relaxation, 2 runs (24 atoms): 16 s (120 k-points, 2 steps) and 18 s (24 k-points, 11 steps) on 16 vCPUs (AMD EPYC).", "r²SCAN+rVV10 single point with band energies, 2 runs (24 atoms, 32 k-points): 9 s (bands at 24 k-points) and 14 s (bands at 84 k-points) on 16 vCPUs (AMD EPYC).", "r²SCAN+rVV10+SOC single point with band energies (24 atoms, 18 k-points, bands at 15 k-points): 20 s on 16 vCPUs (AMD EPYC).", "Together these used 23 vCPU-minutes."]}}